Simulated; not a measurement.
{"formula": "Fr2CaSnCl6", "space_group": "Fm-3m", "property": "band gap", "method": {"name": "HSE06, without phonons or spin–orbit coupling, but for the values that name the coupling", "program": "dft"}, "notes": ["The change that spin–orbit coupling makes to the gap is from HSE06 made self-consistent with it.", "The remaining notes are on the crystal's structure and ground state.", "Nearly all the compounds of Fr from which the hull is built are copies of like elements' compounds, so a missing competing phase is likelier than usual."], "values": {"band_gap_eV": 4.47, "gap_type": "direct", "valence_top_at": "L", "conduction_bottom_at": "L", "least_direct_gap_eV": 4.47, "band_gap_with_spin_orbit_eV": 4.38, "least_direct_gap_with_spin_orbit_eV": 4.38}, "structure": {"cell": {"a": 10.956}, "sites": [["Fr", "8c", 0.25, 0.25, 0.25], ["Ca", "4a", 0, 0, 0], ["Sn", "4b", 0.5, 0.5, 0.5], ["Cl", "24e", 0.2455, 0, 0]], "relaxed_in": "r²SCAN+rVV10", "starting_structure": "a guess, made by putting other elements into another crystal's structure, with its cell estimated from like compounds, by learned potentials and a fit to DFT's volumes"}, "ground_state": {"method": "r²SCAN+rVV10", "program": "dft", "energy_above_hull_meV_per_atom": 21, "band_gap_eV": 3.91, "band_gap_with_spin_orbit_eV": 3.8, "magnetic_order": "none"}, "notes_on_the_results": {"on_the_method": {"known_error": "In our tests on ten ionic halides to which it gave 4 to 6 eV, HSE06 was 1.1 to 2.6 eV narrower than the measured band gap."}}, "run_times": {"this_property": ["HSE06 single point with band energies, 2 runs (10 atoms, 16 k-points): 14 s (bands at 1 k-point) and 18 s (bands at 2 k-points) on 16 vCPUs (Intel Xeon).", "HSE06+SOC single point with band energies (10 atoms, 16 k-points, bands at 1 k-point): 3.8 min on 32 vCPUs (Intel Xeon).", "Together these used 2.2 vCPU-hours."]}}